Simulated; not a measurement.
{"formula": "Ba2MnNpS5", "space_group": "Cmc2_1", "property": "band gap", "method": {"name": "HSE06, without phonons or spin–orbit coupling", "program": "dft", "known_error": "We have no test on such magnets, and in our tests on four magnetic dioxides of actinides HSE06 missed the measured gap by 0.3 eV on average."}, "notes": ["Whether the gap is direct is judged in the zone of the magnetic cell, which is twice as large as the crystal's primitive cell and folds its bands.", "Spin–orbit coupling, which is left out, splits a partly filled f shell, and may change this gap markedly.", "The remaining notes are on the crystal's structure and ground state.", "A partly filled 5f shell has several states in r²SCAN, and a calculation can end in one that is up to 0.1 eV per atom above the lowest, with another gap and another ranking of the magnetic orders.", "The ground state's moments on neptunium are the spins alone, without the orbital moments that spin–orbit coupling brings. The real moments on neptunium, and their order, may be quite different, or they may vanish.", "r²SCAN puts the filled 5f levels of neptunium too high and the empty ones too low, so the real gap may be much wider than r²SCAN's.", "r²SCAN+rVV10 can choose the wrong magnetic order, or give one to a crystal that really has none."], "caution": "The crystal's structure or ground state is in some doubt; see the notes after the results.", "values": {"band_gap_eV": 2.2, "gap_type": "indirect, but nearly direct", "least_direct_gap_eV": 2.22, "band_gap_with_spin_orbit_eV": null}, "structure": {"cell": {"a": 4.161, "b": 17.703, "c": 12.775}, "sites": [["Ba", "4a", 0, 0.1093, 0], ["Ba", "4a", 0, 0.1263, 0.3678], ["Mn", "4a", 0, 0.4471, 0.2468], ["Np", "4a", 0, 0.2037, 0.6674], ["S", "4a", 0, 0.0515, 0.6517], ["S", "4a", 0, 0.2901, 0.0288], ["S", "4a", 0, 0.3122, 0.309], ["S", "4a", 0, 0.3512, 0.6812], ["S", "4a", 0, 0.4969, 0.9107]], "relaxed_in": "r²SCAN+rVV10", "starting_structure": "a calculated one from the Alexandria database"}, "ground_state": {"method": "r²SCAN+rVV10", "program": "dft", "energy_above_hull_meV_per_atom": 7, "band_gap_eV": 1.12, "band_gap_with_spin_orbit_eV": 1.05, "magnetic_order": "antiferromagnetic"}, "notes_on_the_results": {"notes": ["HSE06 with spin–orbit coupling isn't set up here for magnets. The change that the coupling makes in r²SCAN+rVV10 would leave a gap of 2.13 eV, but what it does to this partly filled shell there needn't hold in HSE06.", "The remaining notes are on the crystal's structure and ground state.", "In its magnetic order, a distortion shifts atoms by up to 0.01 Å, which is averaged out in the structure that is given."]}, "run_times": {"this_property": ["HSE06 single point with band energies, 2 runs (36 atoms, 6 k-points, bands at 7 k-points, spin-polarised): 21 to 35 min each on 32 vCPUs (Intel Xeon).", "PBEsol+U single point, with its SCF unconverged, 2 runs (36 atoms, 4 k-points, spin-polarised): 8.9 to 18 min each on 4 vCPUs (Intel Xeon).", "PBEsol+U single point (36 atoms, 4 k-points, spin-polarised): 4.0 min on 16 vCPUs (Intel Xeon).", "PBEsol+U single point (36 atoms, 4 k-points, spin-polarised): 90 s on 4 vCPUs (Intel Xeon).", "PBEsol+U search for the lowest filling of the orbitals (36 atoms, 4 k-points, spin-polarised, light settings): 89 s on 16 vCPUs (AMD EPYC).", "Together these used 33 vCPU-hours."]}}